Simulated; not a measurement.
{"formula": "Ce2Zr2O7", "space_group": "Fd-3m", "property": "Bader charges", "method": {"name": "r²SCAN+U (U = 1 eV on Ce), with Bader's analysis of the density", "program": "our DFT code", "known_error": "In our tests on over 100 crystals, our DFT code's and VASP's mean charges of an element differed by 0.01 e in the median, and by about 0.3 e at most, in perchlorates, where our DFT code's match a calculation with all the electrons."}, "notes": ["A Bader charge is not an oxidation state: in a salt it's usually smaller, and in an alloy it also counts how the atoms share the space.", "Our own script averages the atoms' charges, and gives any maximum of the density on a bond between two like atoms of a non-metal or metalloid to those atoms.", "The remaining notes are on the crystal's structure and ground state.", "In our tests on UO₂, CeO₂ and CeF₃, the gap in r²SCAN+U was about 1 to 3 eV too narrow (against the measured gaps in Chen and Kaltsoyannis, J. Phys. Chem. C 126, 11426, 2022; Lukens et al., Chemical Science, 2023; and Itoh et al., Journal of Luminescence, 2009).", "r²SCAN+U can choose the wrong magnetic order, or give one to a crystal that really has none."], "caution": "The crystal's structure or ground state is in some doubt; see the notes after the results.", "structure": {"origin_choice": 2, "cell": {"a": 10.756}, "sites": [["Ce", "16c", 0, 0, 0], ["Zr", "16d", 0.5, 0.5, 0.5], ["O", "8a", 0.125, 0.125, 0.125], ["O", "48f", 0.4171, 0.125, 0.125]], "relaxed_in": "r²SCAN+U (U = 1 eV on Ce)", "starting_structure": "a calculated one from the Materials Project"}, "values": {"mean_charges_e": {"Ce": 2.16, "Zr": 2.68, "O": -1.38}, "mean_basin_volumes_Å3": {"Ce": 17.6, "Zr": 10.1, "O": 14.3}}, "ground_state": {"method": "r²SCAN+U", "program": "our DFT code", "energy_above_hull_meV_per_atom": 0, "magnetic_order": "ferromagnetic", "kind_of_order_is_decided_in_this_method": false}, "notes_on_the_results": {"notes": ["The remaining notes are on the crystal's structure and ground state.", "The magnetic order is undecided, since the lowest states are too close to rank with confidence.", "An order of the f orbitals shifts atoms by up to 0.01 Å, which is averaged out in the structure that is given."]}, "run_times": {"this_property": ["Our DFT code, r²SCAN+U single point with Bader charges (22 atoms, 128 k-points, spin-polarised): 46 s on 16 vCPUs (AMD EPYC)."]}}